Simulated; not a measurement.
{"formula": "Sc2NiPt", "space_group": "Fm-3m", "property": "Bader charges", "method": {"name": "r²SCAN, with Bader's analysis of the density", "program": "our DFT code", "known_error": "In our tests on over 100 crystals, our DFT code's and VASP's mean charges of an element differed by 0.01 e in the median, and by about 0.3 e at most, in perchlorates, where our DFT code's match a calculation with all the electrons."}, "notes": ["A Bader charge is not an oxidation state: in a salt it's usually smaller, and in an alloy it also counts how the atoms share the space.", "Our own script averages the atoms' charges, and gives any maximum of the density on a bond between two like atoms of a non-metal or metalloid to those atoms.", "Electrons between the atoms, as in an electride, count as an atom's unless the density has a maximum there.", "The values leave out spin–orbit coupling."], "structure": {"cell": {"a": 6.444}, "sites": [["Sc", "8c", 0.25, 0.25, 0.25], ["Ni", "4a", 0, 0, 0], ["Pt", "4b", 0.5, 0.5, 0.5]], "relaxed_in": "r²SCAN", "starting_structure": "a calculated one from the Open Quantum Materials Database"}, "values": {"mean_charges_e": {"Sc": 1.6, "Ni": -1.04, "Pt": -2.15}, "mean_basin_volumes_Å3": {"Sc": 10.4, "Ni": 18.8, "Pt": 27.4}}, "ground_state": {"method": "r²SCAN", "program": "our DFT code", "energy_above_hull_meV_per_atom": 0, "magnetic_order": "none"}, "run_times": {"this_property": ["Our DFT code, r²SCAN single point with Bader charges (4 atoms, 15×15×15 k-mesh): 18 s on 4 vCPUs (AMD EPYC)."]}}